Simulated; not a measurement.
{"material": "amorphous SiO₂/largely crystalline HfO₂ with an oxide layer of 75% Zr and 25% Nd", "family": "dipole layers between amorphous silica and largely crystalline hafnia", "design": {"dopant": "Zr", "codopant": "Nd", "share": 25}, "added_cations_1e14_per_cm2": {"Nd": 1.81, "Zr": 5.44}, "method": "Learned potentials made this structure. NEP89 quenched the two films, and PET-MAD relaxed them, and then, with every mass set to 25 u, melted the middle of the stack at 5000 K, held it at 3200 K for 4.5 ps, cooled it to 1400 K in 9 ps and then to 100 K, and relaxed it. r²SCAN in our DFT code at 500 eV (PAW, Γ point, dipole correction) then relaxed it for up to 12 steps, towards 0.12 eV/Å. Atoms tagged 0 stayed where the potentials put them, and those tagged 2 moved as one body. The undoped stacks' and crystalline oxides' values were calculated beforehand in our DFT code, with the same PAW files. A threshold shift is the vacuum step of a blank, which is the same stack with a layer of HfO₂, less this stack's. The learned potential is poor for open 4f shells, so it melted La in place of Nd, and only the DFT relaxation tells the two apart. There Nd is trivalent, with its 4f electrons held in the core, so their levels are left out of the gap.", "check_against_measurements": "This method missed its check: for six elements, differences between mean shifts were 0.32 V off, where 0.25 was allowed and predicting no change gives 0.44. That supports a large change's direction, and not its size. The other quantities are unchecked. No measured shift was compared for Nd. No measured shift was compared for Zr.", "limits": "There is no silicon channel, gate metal or fixed charge, and the layer was put at the interface by hand. The potentials have no explicit long-range electrostatics. PET-MAD's energies favour large dipoles more than r²SCAN's do, so it probably exaggerates differences between layers. The slab's free faces can set its gap. The melt's height is fixed by an assumed volume for each oxide, which the added thickness mostly repeats.", "note": "This is one small glass. Its step scatters from glass to glass by 0.6 to 1.2 V, depending on the layer, so only the mean of many is a prediction. A state's shares are as our DFT code divides it among the atoms, and another division would give other shares.", "caution": "Some of these results are doubtful; see the notes after them.", "zero_of_the_shifts": "The blank only adds HfO₂ to HfO₂, which should shift nothing, yet its vacuum step lies 0.26 ± 0.05 V from that of the stack with no layer, for an unknown cause. So the zero of these shifts is unsure by about that much, and those from the blank were mostly more negative than the measured ones. This layer's mean shift is negative from the blank and positive from the stack with no layer, so the calculation doesn't show which way it moves a threshold.", "threshold_shift_of_all_cells_V": {"mean": -0.208, "standard_error": 0.073, "cells": 128, "mean_from_the_stack_with_no_layer": 0.056}, "r2SCAN": {"vacuum_step_hafnia_less_silica_eV": -1.264, "slab_gap_eV": 3.841, "highest_filled_state_shares": {"O": 0.95, "Si": 0.03, "Hf": 0.0, "Zr": 0.0, "Nd": 0.02}, "lowest_empty_state_shares": {"O": 0.32, "Si": 0.01, "Hf": 0.05, "Zr": 0.6, "Nd": 0.03}, "threshold_shift_V": -0.32, "largest_force_left_eV_per_angstrom": 0.064, "dopants": {"Nd": {"effective_coordination_number": 6.21, "oxygen_bond_angstrom": 2.452, "share_of_its_oxygens_on_Si": 0.31, "share_of_its_oxygens_on_Hf": 0.54}, "Zr": {"effective_coordination_number": 5.31, "oxygen_bond_angstrom": 2.081, "share_of_its_oxygens_on_Si": 0.28, "share_of_its_oxygens_on_Hf": 0.66}}, "Si_O_Si_bridges": 41, "oxygens_on_one_Si": 14, "O_O_bonds": 0}, "structure_from_the_learned_potentials": {"cell_angstrom": [10.5, 10.5, 29.0], "elements": "O O Si O O O O Si O O O Si O O O Si O Si Si O O O O O O O Si O Si Si O O O Si O O Si O Si O Si O O O O Si O O Si O Si O O O O Si O O Si O O Si Si O O Si Si O Si Si O O O Hf O Hf O Hf Hf Hf Hf Hf O O O O O Hf O O O O O O O Hf O Hf O Hf O Hf O O Hf O Hf O Hf O O O Hf O O O O Hf O O O O O Hf O Hf Hf O O O Hf O Hf O O O O Hf O Hf O O O O Zr O Zr Nd O Nd O O Zr O O O Zr Zr O O O O O O O Zr O", "tags": "01110110011110011111010011011001010100000110011000001100011110110000110111122212122222121112121122212221112212111122212212121121121111112222212111111111111111111111111", "positions_angstrom": [[8.967, 6.445, 8.136], [9.917, 8.451, 12.094], [1.358, 1.812, 10.703], [5.194, 6.685, 9.739], [9.405, 0.626, 8.022], [6.041, 7.027, 12.433], [9.434, 5.09, 10.351], [9.169, 3.607, 6.267], [5.308, 5.463, 5.308], [4.778, 0.717, 15.687], [7.143, 10.028, 16.068], [6.11, 0.01, 14.907], [0.333, 4.424, 20.253], [7.286, 8.563, 7.899], [1.901, 3.538, 7.549], [8.547, 8.963, 11.395], [9.335, 3.783, 13.417], [1.994, 4.33, 8.926], [9.837, 10.343, 9.343], [2.921, 9.385, 9.688], [4.008, 9.13, 7.388], [3.569, 4.762, 9.122], [6.119, 5.39, 7.74], [0.86, 5.498, 8.809], [4.751, 10.216, 11.304], [5.521, 9.062, 14.202], [3.455, 10.267, 8.384], [4.588, 5.017, 11.671], [3.41, 9.255, 11.24], [6.698, 5.622, 6.189], [3.082, 10.198, 5.226], [8.773, 10.362, 10.593], [2.336, 0.606, 7.56], [5.282, 2.058, 16.51], [7.866, 4.524, 5.842], [0.556, 1.883, 12.071], [9.377, 0.523, 6.395], [7.292, 7.122, 5.833], [1.704, 3.716, 5.946], [3.676, 7.601, 5.093], [1.979, 0.696, 5.965], [0.669, 0.615, 9.833], [3.766, 7.649, 11.679], [3.804, 6.419, 7.273], [4.608, 0.813, 8.906], [8.388, 6.36, 15.631], [5.268, 2.443, 11.076], [8.884, 2.026, 5.942], [8.414, 7.812, 8.81], [9.402, 3.874, 7.852], [4.685, 5.792, 8.464], [0.396, 0.261, 5.817], [1.47, 3.315, 10.073], [9.968, 6.435, 15.319], [2.661, 4.949, 5.383], [9.754, 5.168, 8.757], [0.123, 4.007, 5.584], [8.251, 7.111, 17.1], [5.168, 3.586, 12.261], [1.382, 7.298, 13.464], [7.947, 7.816, 10.372], [7.172, 8.71, 6.265], [6.687, 8.094, 13.469], [2.909, 1.4, 10.874], [8.358, 9.813, 5.896], [4.127, 9.036, 5.772], [3.829, 6.07, 5.69], [2.122, 2.226, 5.389], [4.956, 6.542, 11.334], [4.47, 1.155, 10.538], [5.762, 9.239, 5.599], [9.8, 8.767, 8.885], [9.289, 1.891, 15.105], [0.403, 2.528, 13.932], [9.743, 9.312, 15.105], [3.851, 9.43, 22.373], [0.349, 5.549, 23.852], [2.098, 1.594, 23.476], [3.878, 8.348, 18.628], [7.346, 4.186, 22.383], [5.574, 5.795, 19.759], [2.099, 6.846, 23.481], [9.089, 5.596, 21.901], [7.351, 7.994, 23.907], [9.087, 0.346, 21.889], [0.349, 7.992, 23.903], [3.806, 9.66, 20.269], [0.348, 4.183, 22.378], [5.556, 9.632, 18.345], [2.717, 9.945, 17.981], [7.357, 9.667, 20.212], [5.602, 8.316, 22.092], [5.583, 4.279, 18.412], [2.098, 5.595, 21.897], [5.472, 7.126, 18.168], [3.028, 4.097, 14.742], [7.346, 2.741, 23.905], [7.348, 9.432, 22.373], [9.095, 3.07, 22.089], [9.083, 5.713, 19.823], [9.098, 8.316, 22.089], [0.347, 9.431, 22.374], [7.343, 0.299, 23.847], [2.012, 4.409, 18.31], [0.342, 3.113, 18.619], [0.38, 9.741, 20.184], [9.094, 1.595, 23.475], [5.597, 3.069, 22.091], [2.076, 0.46, 19.712], [5.6, 5.598, 21.899], [7.305, 1.672, 19.792], [2.257, 8.989, 15.31], [9.035, 0.309, 16.297], [3.808, 6.957, 20.114], [3.85, 0.296, 23.846], [2.1, 3.066, 22.086], [0.349, 2.739, 23.898], [9.161, 0.373, 19.722], [5.596, 0.346, 21.887], [3.849, 7.991, 23.903], [7.347, 4.415, 20.229], [2.099, 8.316, 22.089], [0.449, 0.064, 16.984], [5.6, 6.845, 23.485], [0.324, 1.726, 19.998], [3.725, 3.215, 18.649], [5.596, 1.592, 23.476], [1.721, 2.68, 15.558], [3.797, 4.484, 20.224], [0.34, 0.299, 23.845], [5.547, 0.518, 19.802], [9.12, 4.325, 18.307], [2.015, 5.928, 19.675], [6.815, 2.558, 16.369], [3.574, 6.031, 14.803], [7.443, 6.936, 19.794], [7.345, 5.549, 23.863], [9.097, 6.846, 23.485], [3.845, 2.738, 23.905], [3.849, 4.183, 22.38], [2.096, 0.344, 21.893], [0.136, 6.827, 19.301], [3.848, 5.548, 23.855], [2.353, 7.158, 18.024], [7.385, 3.17, 18.468], [8.89, 9.584, 18.111], [2.099, 0.607, 16.201], [10.227, 5.651, 12.441], [7.767, 4.872, 15.536], [0.319, 7.945, 17.057], [2.434, 9.51, 12.484], [1.457, 4.275, 13.518], [0.59, 9.246, 13.626], [6.606, 3.848, 12.884], [2.066, 1.912, 18.109], [5.271, 1.759, 18.11], [7.685, 3.166, 14.413], [3.167, 7.765, 14.008], [9.152, 1.775, 18.011], [4.133, 3.193, 16.402], [7.503, 9.176, 12.604], [7.549, 7.273, 14.518], [6.729, 1.201, 14.05], [3.776, 1.716, 20.046], [1.151, 0.595, 14.336], [7.19, 8.392, 18.368], [4.134, 3.164, 13.441]]}, "structure_after_r2SCAN": {"cell_angstrom": [10.5, 10.5, 29.0], "elements": "O O Si O O O O Si O O O Si O O O Si O Si Si O O O O O O O Si O Si Si O O O Si O O Si O Si O Si O O O O Si O O Si O Si O O O O Si O O Si O O Si Si O O Si Si O Si Si O O O Hf O Hf O Hf Hf Hf Hf Hf O O O O O Hf O O O O O O O Hf O Hf O Hf O Hf O O Hf O Hf O Hf O O O Hf O O O O Hf O O O O O Hf O Hf Hf O O O Hf O Hf O O O O Hf O Hf O O O O Zr O Zr Nd O Nd O O Zr O O O Zr Zr O O O O O O O Zr O", "tags": "01110110011110011111010011011001010100000110011000001100011110110000110111122212122222121112121122212221112212111122212212121121121111112222212111111111111111111111111", "positions_angstrom": [[8.967, 6.445, 8.136], [9.813, 8.328, 12.019], [1.312, 1.791, 10.634], [5.161, 6.709, 9.717], [9.405, 0.626, 8.022], [6.037, 6.902, 12.357], [9.412, 5.093, 10.334], [9.169, 3.607, 6.267], [5.308, 5.463, 5.308], [4.51, 0.607, 15.376], [6.927, 10.007, 15.693], [5.856, -0.028, 14.566], [0.072, 4.286, 19.905], [7.286, 8.563, 7.899], [1.901, 3.538, 7.549], [8.454, 8.915, 11.37], [9.122, 3.77, 13.287], [1.992, 4.334, 8.919], [9.799, 10.329, 9.346], [2.924, 9.374, 9.672], [4.008, 9.13, 7.388], [3.568, 4.754, 9.104], [6.119, 5.39, 7.74], [0.86, 5.498, 8.809], [4.713, 10.266, 11.32], [5.291, 8.959, 13.978], [3.455, 10.267, 8.384], [4.34, 5.071, 11.632], [3.386, 9.294, 11.228], [6.698, 5.622, 6.189], [3.082, 10.198, 5.226], [8.732, 10.33, 10.607], [2.336, 0.606, 7.56], [5.01, 1.929, 16.217], [7.866, 4.524, 5.842], [0.427, 1.858, 11.944], [9.377, 0.523, 6.395], [7.292, 7.122, 5.833], [1.704, 3.716, 5.946], [3.676, 7.601, 5.093], [1.979, 0.696, 5.965], [0.66, 0.555, 9.798], [3.769, 7.702, 11.67], [3.804, 6.419, 7.273], [4.608, 0.813, 8.906], [8.219, 6.206, 15.529], [5.146, 2.53, 10.98], [8.884, 2.026, 5.942], [8.414, 7.812, 8.81], [9.402, 3.874, 7.852], [4.685, 5.792, 8.464], [0.396, 0.261, 5.817], [1.459, 3.292, 10.033], [9.76, 6.335, 15.071], [2.661, 4.949, 5.383], [9.754, 5.168, 8.757], [0.123, 4.007, 5.584], [8.2, 6.866, 17.057], [4.943, 3.635, 12.176], [1.325, 7.212, 13.26], [7.851, 7.805, 10.334], [7.172, 8.71, 6.265], [6.556, 7.998, 13.421], [2.849, 1.363, 10.848], [8.358, 9.813, 5.896], [4.127, 9.036, 5.772], [3.829, 6.07, 5.69], [2.122, 2.226, 5.389], [4.884, 6.54, 11.292], [4.419, 1.181, 10.514], [5.762, 9.239, 5.599], [9.787, 8.754, 8.907], [8.998, 1.731, 14.793], [0.152, 2.49, 13.769], [9.594, 9.149, 14.918], [3.584, 9.271, 22.029], [0.083, 5.39, 23.509], [1.831, 1.435, 23.133], [3.643, 8.187, 18.295], [7.08, 4.027, 22.039], [5.322, 5.635, 19.434], [1.832, 6.687, 23.137], [8.822, 5.438, 21.558], [7.084, 7.835, 23.564], [8.82, 0.187, 21.546], [0.082, 7.833, 23.56], [3.559, 9.494, 19.935], [0.082, 4.024, 22.035], [5.329, 9.472, 18.004], [2.515, 9.824, 17.69], [7.1, 9.51, 19.884], [5.335, 8.157, 21.748], [5.328, 4.116, 18.106], [1.831, 5.436, 21.554], [5.258, 6.965, 17.844], [2.763, 4.059, 14.611], [7.08, 2.582, 23.562], [7.082, 9.273, 22.03], [8.828, 2.911, 21.746], [8.823, 5.592, 19.455], [8.831, 8.157, 21.745], [0.081, 9.272, 22.031], [7.076, 0.14, 23.504], [1.775, 4.279, 17.984], [0.103, 2.988, 18.272], [0.122, 9.592, 19.838], [8.828, 1.437, 23.132], [5.33, 2.911, 21.748], [1.818, 0.308, 19.398], [5.333, 5.439, 21.556], [7.046, 1.511, 19.443], [2.06, 8.904, 15.145], [8.826, 0.169, 16.006], [3.565, 6.807, 19.775], [3.583, 0.137, 23.502], [1.834, 2.908, 21.743], [0.082, 2.58, 23.555], [8.915, 0.25, 19.385], [5.329, 0.188, 21.544], [3.582, 7.832, 23.56], [7.11, 4.26, 19.88], [1.832, 8.158, 21.745], [0.227, -0.067, 16.809], [5.334, 6.686, 23.142], [0.06, 1.59, 19.65], [3.478, 3.059, 18.371], [5.33, 1.433, 23.132], [1.393, 2.656, 15.42], [3.537, 4.345, 19.91], [0.074, 0.14, 23.502], [5.283, 0.358, 19.466], [8.886, 4.172, 17.976], [1.758, 5.79, 19.353], [6.527, 2.448, 16.078], [3.403, 5.949, 14.721], [7.152, 6.792, 19.575], [7.079, 5.39, 23.52], [8.831, 6.688, 23.141], [3.579, 2.58, 23.562], [3.582, 4.024, 22.036], [1.829, 0.185, 21.55], [-0.1, 6.721, 19.05], [3.582, 5.39, 23.511], [2.079, 7.048, 17.715], [7.153, 3.024, 18.134], [8.621, 9.44, 17.796], [1.873, 0.524, 16.006], [10.114, 5.664, 12.437], [7.578, 4.733, 15.448], [0.061, 7.908, 16.887], [2.35, 9.513, 12.422], [1.239, 4.243, 13.362], [0.507, 9.156, 13.494], [6.37, 3.954, 12.794], [1.843, 1.775, 17.841], [4.991, 1.586, 17.798], [7.46, 3.101, 14.197], [3.069, 7.686, 13.907], [8.891, 1.637, 17.675], [3.846, 3.042, 16.154], [7.432, 9.083, 12.612], [7.266, 7.208, 14.601], [6.398, 1.189, 13.695], [3.532, 1.562, 19.762], [0.915, 0.534, 14.186], [6.952, 8.23, 18.149], [3.898, 3.147, 13.314]]}, "notes_on_the_results": {"known_limit": "Where our DFT code holds a lanthanide's 4f shell in the core, it uses pslibrary's PAW files with an added f projector. That projector was set by agreement with VASP, so a repeat in VASP isn't wholly independent. "}, "run_times": ["melt and quench of 2 cells with the learned potential PET-MAD, 64 runs (167 atoms): 2,151 to 5,577 s each on 4 vCPUs (AMD EPYC, Intel Xeon).", "r²SCAN relaxation in our DFT code, 128 runs (167 atoms): 138 to 775 s each on 16 vCPUs (AMD EPYC, Intel Xeon).", "HSE06 single point in our DFT code, 4 runs (167 atoms): 468 to 963 s each on 16 vCPUs (AMD EPYC, Intel Xeon)."]}